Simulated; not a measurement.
{"series": "The Σ83 (735)[11-2] symmetric tilt boundary in bcc crystals", "what_changes": "the crystal", "about": "These values are gathered from the members' own records, and the series may have further members that aren't given here. A pair of members is compared in the methods that have both. The methods disagree on it if two put it in opposite orders, each by more than any stated margin, and it's otherwise too close to tell if one is within that margin. Signs are counted likewise. A percentage is null where the mean size is within the margin. Agreement between methods doesn't show that they're right.", "quantities": [{"quantity": "the boundary's energy, in J/m²", "methods_and_checks": ["DFT at 0 K in the DFT code, on the lowest form that a search with potentials found, but for any that was set aside. r²SCAN relaxed it, and PBEsol and RPBE are single points, scaled to their own bulk volumes. The parted faces keep the boundary's repeat, with no larger reconstruction, and may keep part of the boundary. This sort missed its lab check, of clean boundaries in metals. The median of three of our higher-energy boundaries stood for a polycrystal. The energies were measured hot, and ours are at 0 K. Works of separation are unchecked."], "members": [{"member": "Mo", "note": "With all its atoms free, the cleaved cell's thin grains or its second boundary changed, and r²SCAN's work of separation was 4.45 J/m². So the half of it around that boundary was held, which can leave the work a few per cent high.", "r²SCAN": 2.1, "PBEsol": 2.05, "RPBE": 1.883}, {"member": "W", "r²SCAN": 2.739, "PBEsol": 2.629, "RPBE": 2.447}], "agreement": {"margin": 0.02, "all methods": {"on_each_member's_sign": {"agree": 2, "disagree": 0}, "on_each_pair's_order": {"agree": 1, "disagree": 0}}, "PBEsol against r²SCAN": {"on_each_member's_sign": {"agree": 2, "disagree": 0}, "on_each_pair's_order": {"agree": 1, "disagree": 0}, "mean_difference": -0.08, "mean_absolute_difference_as_percent_of_the_mean_size": 3.3, "mean_absolute_difference_in_changes_between_members_as_percent_of_their_mean_size": 9.4}, "RPBE against r²SCAN": {"on_each_member's_sign": {"agree": 2, "disagree": 0}, "on_each_pair's_order": {"agree": 1, "disagree": 0}, "mean_difference": -0.254, "mean_absolute_difference_as_percent_of_the_mean_size": 10.5, "mean_absolute_difference_in_changes_between_members_as_percent_of_their_mean_size": 11.7}}}, {"quantity": "the work of separation, in J/m²", "methods_and_checks": ["DFT at 0 K in the DFT code, on the lowest form that a search with potentials found, but for any that was set aside. r²SCAN relaxed it, and PBEsol and RPBE are single points, scaled to their own bulk volumes. The parted faces keep the boundary's repeat, with no larger reconstruction, and may keep part of the boundary. This sort missed its lab check, of clean boundaries in metals. The median of three of our higher-energy boundaries stood for a polycrystal. The energies were measured hot, and ours are at 0 K. Works of separation are unchecked."], "members": [{"member": "Mo", "note": "With all its atoms free, the cleaved cell's thin grains or its second boundary changed, and r²SCAN's work of separation was 4.45 J/m². So the half of it around that boundary was held, which can leave the work a few per cent high.", "r²SCAN": 4.44, "PBEsol": 4.73, "RPBE": 3.82}, {"member": "W", "r²SCAN": 5.01, "PBEsol": 5.21, "RPBE": 4.34}], "agreement": {"margin": 0.04, "all methods": {"on_each_member's_sign": {"agree": 2, "disagree": 0}, "on_each_pair's_order": {"agree": 1, "disagree": 0}}, "PBEsol against r²SCAN": {"on_each_member's_sign": {"agree": 2, "disagree": 0}, "on_each_pair's_order": {"agree": 1, "disagree": 0}, "mean_difference": 0.245, "mean_absolute_difference_as_percent_of_the_mean_size": 5.2, "mean_absolute_difference_in_changes_between_members_as_percent_of_their_mean_size": 15.8}, "RPBE against r²SCAN": {"on_each_member's_sign": {"agree": 2, "disagree": 0}, "on_each_pair's_order": {"agree": 1, "disagree": 0}, "mean_difference": -0.645, "mean_absolute_difference_as_percent_of_the_mean_size": 13.7, "mean_absolute_difference_in_changes_between_members_as_percent_of_their_mean_size": 8.8}}}, {"quantity": "the excess volume, in Å³/Å²", "methods_and_checks": ["DFT at 0 K in the DFT code, on the lowest form that a search with potentials found, but for any that was set aside. r²SCAN relaxed it, and PBEsol and RPBE are single points, scaled to their own bulk volumes. The parted faces keep the boundary's repeat, with no larger reconstruction, and may keep part of the boundary. This sort missed its lab check, of clean boundaries in metals. The median of three of our higher-energy boundaries stood for a polycrystal. The energies were measured hot, and ours are at 0 K. Works of separation are unchecked."], "members": [{"member": "Mo", "note": "With all its atoms free, the cleaved cell's thin grains or its second boundary changed, and r²SCAN's work of separation was 4.45 J/m². So the half of it around that boundary was held, which can leave the work a few per cent high.", "r²SCAN": 0.24}, {"member": "W", "r²SCAN": 0.28}]}]}